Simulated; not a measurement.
{"formula": "Cu2ZnGeTe3S", "space_group": "Cm", "property": "point defect", "of": {"defect": "Ge vacancy"}, "method": {"name": "r²SCAN+rVV10 supercell at one k-point, searched from several starting structures in PBEsol, corrected for its size, and set against HSE06's band edges", "program": "VASP 6.6.1, with our DFT code for the band edges and the permittivity, and pydefect 0.10.1 for the correction", "known_error": "This sort of defect wasn't checked systematically, but donors' levels deeper than 0.1 eV were 0.4 eV from measured ones on average, and anion vacancies' 0.6 eV; formation energies were 0.5 eV off for Schottky and Frenkel pairs, nearly all in halides, and a like calculation of neutral oxygen vacancies was 0.8 eV off; those tests had no host whose gap r²SCAN closes."}, "notes": ["Charges from +2 to −4 were calculated, in a supercell of 48 atoms whose images lie 10.9 Å apart. There, at one mean-value k-point, away from Γ, VASP relaxed 28 defect structures with PBEsol, and then, with r²SCAN+rVV10, the best at each charge that the defect held. A relaxation stops, often at its first step in the second functional, once it is predicted to gain under 4 meV more in the first or 8 meV in the second, and that gain is counted. One that runs out of steps may have up to 50 meV left. The size correction (after Kumagai and Oba) uses a static permittivity of 10.8 to 11.8 by axis, from our DFT code's perturbation theory with r²SCAN. That functional gives this crystal next to no gap, so the permittivity is a rough one, from a coarse k-mesh that avoids the points of high symmetry, and with the response to a field in HSE06.", "The remaining notes are on the crystal's structure and ground state.", "r²SCAN+rVV10 puts Cu's and Ag's filled d levels too high, so such a compound's gap is typically 0.6 to 1.1 eV too narrow, and can close."], "caution": "Some of these results are doubtful; see the notes after them.", "structure": {"cell": {"a": 8.185, "b": 8.263, "c": 7.051, "beta": 124.96}, "sites": [["Cu", "4b", 0, 0.2235, 0], ["Zn", "2a", 0.4655, 0, 0.4591], ["Ge", "2a", 0.0059, 0, 0.4673], ["Te", "2a", 0.613, 0, 0.2034], ["Te", "4b", 0.1221, 0.2503, 0.7407], ["S", "2a", 0.112, 0, 0.2246]], "relaxed_in": "r²SCAN+rVV10", "starting_structure": "a calculated one from the Open Quantum Materials Database"}, "values": {"host_band_gap_eV": 0.49, "stable_charges": null, "transition_levels": [{"charges": "+2/+1", "above_valence_band_eV": 0.11, "below_conduction_band_eV": 0.38}, {"charges": "+1/0", "above_valence_band_eV": null, "below_conduction_band_eV": null}, {"charges": "0/-2", "above_valence_band_eV": null, "below_conduction_band_eV": null}], "formation_energy_with_fermi_level_at_valence_band_top_eV": {"+2": 2.26, "+1": 2.37, "0": null, "-2": 3.41}, "formation_energy_with_fermi_level_in_mid_gap_eV": null, "growth_for_these_energies": {"favours_the_defect": "most", "chemical_potentials_from_elements_at_0_K_eV": {"Ge": -0.14}, "in_equilibrium_with": ["the phases into which the crystal would decompose, in its place", "elemental Te", "solid GeTe from Alexandria"]}, "opposite_growth": {"chemical_potentials_from_elements_at_0_K_eV": {"Ge": 0.0}, "in_equilibrium_with": ["the phases into which the crystal would decompose, in its place", "elemental Ge"], "adds_to_formation_energy_eV": 0.14}, "unpaired_electrons": {"+2": 0, "+1": 1, "0": 0, "-2": 0}}, "ground_state": {"method": "r²SCAN+rVV10", "program": "our DFT code", "energy_above_hull_meV_per_atom": 61, "magnetic_order": "none"}, "notes_on_the_results": {"notes": ["Aligned by the mean electrostatic potential, HSE06's valence-band top lies 0.41 eV below r²SCAN+rVV10's, and its conduction-band bottom 0.11 eV above r²SCAN+rVV10's, whose bands overlap by 0.03 eV with the supercell's settings. Since its bands meet or nearly do, r²SCAN+rVV10's edges needn't be the same states as HSE06's, so whatever rests on them is rough. Spin–orbit coupling is left out, and may narrow that gap by up to a few tenths of an eV. Unless it is said below, a deep level stays put while those edges move, so its depth changes by that edge's shift.", "At a charge of −2 the hole has a wide orbital made of the band's own states, so that hole's energy is counted from the valence-band top, and moves with it from r²SCAN to HSE06.", "At a charge of −2, its nearest S (at first 2.32 Å away) moves about 0.1 Å outwards, and its 3 nearest Te (at first 2.61 to 2.64 Å away) move about 0.25 Å inwards. At a charge of +1, with one unpaired electron and 57% of the atoms' spin on one S and two Te, one Te atom nearby moves 2.7 Å, into the empty site, and then has 1 S at 2.65 Å and 2 Te at 2.84 Å. At a charge of +2, one Te atom nearby moves 2.5 Å, into the empty site, and then has 1 S at 2.54 Å and 2 Te at 2.82 Å.", "These energies put the crystal 61 meV per atom above its competing phases of other formulas, so it is taken as level with them, which narrows the chemical potentials' range or fixes them.", "At a charge of −2 or above, the vacancy's holes can bond the anions around it in many ways. So further starting structures brought those anions together, or moved one towards the empty site. The most promising new structures, if any, were also relaxed in r²SCAN+rVV10, and count where it finds them clearly lower. A still lower one isn't ruled out. That near the valence-band top, and at so high a charge, (+2/+1) may not lie in the gap at all, given the error of the correction for the cell's size.", "The closed shell at a charge of 0 came out unstable beside a stable open one, from whose structure it wasn't started. So a lower form or spin of it may have been missed, and its energy and levels aren't settled. That charge may be the lowest in mid-gap, so the energy there isn't settled. A separate search, for the crystal's doping limits, found this defect lower, with a formation energy at the valence-band top of 3.55 eV at a charge of −3. So which charges are stable isn't settled, nor is any level or energy that this undercuts.", "These numbers aren't settled, and are only for information. The charges that came out stable are +2, +1 and −2. With the Fermi level at the valence-band top, the formation energy came out at 2.83 eV at a charge of 0. Counted from the valence-band top, the runs put the level (+1/−2) at 0.35 eV. In mid-gap the formation energy came out at 2.61 eV.", "No growth is in equilibrium with so unstable a crystal. Its own atoms' chemical potentials are on average 0.06 eV higher than those that are used, and one element's may be many times that, which would shift the formation energies, but not the levels.", "The level (+2/+1) lies inside r²SCAN's own valence band, and would leave the gap if it moved with that edge to HSE06's. Its structure at a charge of 0 isn't described here, and may differ by bonds that are broken or made. At a charge of +1 and +2 it has in effect become Te on Ge's site beside a vacancy of Te. No barrier to that change was calculated, so a plain vacancy may persist, with other levels. Only the nearest neighbours are listed, so longer bonds may be left out."]}, "run_times": {"this_property": ["Our DFT code, r²SCAN single point, 2 runs (8 atoms): 25 s (60 k-points) and 35 s (200 k-points) on 4 vCPUs (Intel Xeon).", "Our DFT code, r²SCAN single point with band energies, 4 runs (8 atoms): from 14 s (100 k-points, bands at 4 k-points) to 1.8 min (128 k-points, bands at 1,053 k-points) on 4 vCPUs (Intel Xeon), summing to 3.5 min.", "Our DFT code, HSE06 single point with band energies, 2 runs (8 atoms, 75 k-points): 76 s (bands at 5 k-points) and 1.9 min (bands at 3 k-points) on 16 vCPUs (AMD EPYC).", "Our DFT code, HSE06 single point (8 atoms, 75 k-points): 72 s on 16 vCPUs (AMD EPYC).", "Our DFT code, r²SCAN DFPT permittivity and Born charges with their ground state, stopped by an error (8 atoms, 45 k-points): 2.6 min on 16 vCPUs (AMD EPYC).", "Our DFT code, HSE06 DFPT permittivity and Born charges with their ground state (8 atoms, 45 k-points): 14 min on 16 vCPUs (AMD EPYC).", "Our DFT code, r²SCAN DFPT Γ-point phonons with their ground state (8 atoms, 45 k-points): 30 min on 4 vCPUs (AMD EPYC 9R45).", "pydefect, finite-size charge corrections, 23 runs: 2 to 3 s each on 4 vCPUs, summing to 50 s.", "Its runs, timed or not, include those on the perfect crystal, and any on an element, but not those behind its hull of competing phases."]}}